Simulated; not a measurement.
{"fragment": "Ir(EtCp)(chd)", "formula": "IrC13H17", "covered_by": "O*, 12 in the cell, or 7.4 a nm²", "abbreviations": {"EtCp": "ethylcyclopentadienyl, C7H9", "chd": "1,3-cyclohexadiene, C6H8"}, "face": "Ir(111)", "about": "Part of a network of reactions for the thermal atomic layer deposition of Ir on itself. The slab was cut from the crystal at rev-vdW-DF2's lattice (a = 3.859 Å), and is 11.1 Å thick, with its lowest 67% of atoms held. In rev-vdW-DF2's tests of this slab with Cl, CO and an adatom, a finer k-mesh than the energies' moved an energy of adsorption by up to 0.02 eV (1.0%), a wider cell (where the site was the same) by 0.05 eV (2.3%), and more held layers by 0.06 eV (2.9%), where the percentages are of those energies' mean size.", "method": "Plane-wave PAW DFT in our DFT code. rev-vdW-DF2 made the structures and vibrations, from starts that learned potentials proposed, and r²SCAN+rVV10, optB88-vdW and RPBE are single points on those structures. optB88-vdW is close kin to rev-vdW-DF2, so their agreement shows little. RPBE has no dispersion, so it binds large fragments too weakly, to the slab and to each other. A star marks what is adsorbed. Energies are electronic, with no zero-point energy unless they say so. PET-MAD ran with D3 dispersion. The slab is Ir150, with its lowest 100 atoms held, in a cell of 1.61 nm² by 32.5 Å, with a dipole correction. Its k-mesh is 2×2 shifted for structures and 3×3 shifted for energies, which are extrapolated from a Gaussian smearing of 0.2 eV. Each energy had a search for lower electronic states. rev-vdW-DF2's also tested for a magnet, and the other methods have spin only where it found one. In a bond or a structure the slab's atoms are marked (s) and the layer's (l), and z is from the slab's highest atom under the layer alone. Atoms count as bonded within 1.22 times the sum of their covalent radii plus 0.1 Å, and hollows of different stacking aren't told apart. Wavenumbers are with the slab held still, so by the reduced mass the stretch of a bond to one of its atoms is too low, by up to about half where that atom is much the lighter. The layer is held still too, so the stretch of a heavy atom's bond to one of its light atoms can be several times too low. The layer's copies are spectators, and whatever the equation names is added to them. Every structure has that same count, which stay whole on the slab but are arranged anew, and its energy is taken against the layer alone, as its own search arranged it, which needn't be the lowest way. What is added can squeeze the spectators into the rest of a small cell, which can cost more than on a wide face at this coverage. Only a metal atom that is added, bare or in a complex, may bond to spectators, and not if one of its ligands is their like. Any other bond to one counts as another species, and so as another step. Whether such a layer would form, or last at a process's temperature, isn't tested here.", "the_layer_alone_in_rev-vdW-DF2": {"copies_by_their_bonds": {"O to 3 Ir": 12}}, "known_errors": ["Against 9 binding energies of H, O and small molecules on Ru, Rh and Ir, derived from measurements, the mean absolute error was 0.33 eV (29% of the mean size) in rev-vdW-DF2, 0.49 (43%) in r²SCAN+rVV10, 0.33 (29%) in optB88-vdW and 0.29 (25%) in RPBE. In rev-vdW-DF2, all of them were too strong. RPBE's error is mostly that of NH₃ and two alkanes, which it binds too weakly or not at all. In rev-vdW-DF2, 7 differences between them of over 0.2 eV (0.61 on average) were 25% off, and 100% had the right sign. So rev-vdW-DF2 missed our pass mark (0.2 eV and 25%, with differences under 50% off and 85% right in sign). Trends between faces are barely tested. No measured case had a halogen, a precursor or a large ligand, or was on Mo or a compound.", "In all 26 whole reactions that were checked against tabulated enthalpies (of metal halides, carbonyls and RuO₄), all four methods put the way from the gaseous precursor to the film too far uphill, by a mean 1.6 to 1.9 eV a molecule (47% to 57% of the mean size). Their spread doesn't show this error, and how it's shared among the steps is unknown.", "That check is of clean faces. Among spectators only two values were checked, water's binding among O on Ru and CO's barrier to burning among O on Rh (with 0.44 of a layer, against the measured 0.5), and the mean absolute error was 0.18 eV (20% of the mean size) in rev-vdW-DF2, 0.33 (37%) in r²SCAN+rVV10, 0.18 (21%) in optB88-vdW and 0.27 (30%) in RPBE. These are too few for a pass.", "A lower arrangement may exist. A fragment that is no step's reactant has seldom had such a start.", "Of 161 random states and tops on covered faces, a search twice as long from another seed found one lower by over 0.1 eV for 29 (18%), by 1.12 eV at most, and only a higher one for 25. It found one for 1 of the 2 that had none.", "In 14 random cases with no spin in the narrower cells, VASP's r²SCAN+rVV10 gave the saddles' heights over their two ends within 0.008 eV of this program's on average (1.0% of their mean size), and 0.04 eV at worst."], "search": "The learned potential PET-MAD relaxed 56 starts, and then 32 changes to the lowest. The starts brought the free molecule down onto the layer or into a hole in it, or took its poses from the clean face, so a lower form may lie behind a barrier. Another learned potential relaxed the lowest again. DFT relaxed 5 of the proposed structures.", "reaction": "Ir(EtCp)(chd)(g) → Ir(EtCp)(chd)*", "its_energy_eV": {"covered": {"rev-vdW-DF2": -1.19, "r²SCAN+rVV10": -1.4, "optB88-vdW": -1.45, "RPBE": 0.17, "range": "1.62 eV, 154% of their mean size (0.26 eV without RPBE)", "signs": "differ, but only by RPBE's"}, "clean": {"rev-vdW-DF2": -1.29, "r²SCAN+rVV10": -1.71, "optB88-vdW": -1.39, "RPBE": 0.55}}, "rise_from_the_clean_face_eV": {"rev-vdW-DF2": 0.1, "r²SCAN+rVV10": 0.31, "optB88-vdW": -0.06, "RPBE": -0.39, "range": "0.70 eV, 326% of their mean size (0.37 eV without RPBE)", "signs": "differ"}, "in_rev-vdW-DF2": {"bonded": "no bond to the slab", "bonded_on_the_clean_face": "C to 1 Ir", "bonds_to_the_slab_Å": "none, and the nearest contact is 2.40 Å", "own_bonds_Å": {"C2–C6": 1.53, "Ir1–C9": 2.23, "C6–C9": 1.5, "Ir1–C10": 2.21, "C9–C10": 1.44, "Ir1–C12": 2.26, "C10–C12": 1.43, "Ir1–C14": 2.25, "C12–C14": 1.43, "Ir1–C16": 2.2, "C9–C16": 1.44, "C14–C16": 1.43, "Ir1–C18": 2.15, "Ir1–C20": 2.15, "C18–C20": 1.44, "Ir1–C22": 2.16, "C20–C22": 1.44, "C22–C24": 1.52, "C24–C27": 1.54, "Ir1–C30": 2.16, "C18–C30": 1.44, "C27–C30": 1.51}, "bader_charge_e": 0.5, "bader_charges_e": {"Ir1": 0.54, "C2": 0.03, "C6": 0.08, "C9": -0.08, "C10": -0.1, "C12": -0.08, "C14": -0.08, "C16": -0.11, "C18": -0.1, "C20": -0.1, "C22": -0.09, "C24": 0.06, "C27": 0.05, "C30": -0.1}, "work_function_eV": {"the_layer_alone": 6.26, "with_it": 4.79}, "wavenumbers_cm-1": "21 25 36 37 59 64 67 73 81 121 141 143 219 227 250 297 322 373 378 390 423 431 509 555 565 580 604 621 764 781 800 802 811 825 835 854 862 867 886 889 891 914 966 970 992 1000 1011 1031 1044 1047 1051 1054 1090 1119 1160 1188 1216 1222 1233 1245 1289 1292 1307 1330 1357 1367 1371 1383 1398 1405 1417 1433 1438 1442 1447 1453 2844 2902 2904 2922 2948 2950 2961 2981 3016 3028 3042 3081 3092 3132 3139 3153 3156", "to_the_nearest_spectators_Å": ["H19–O(l) 2.36", "H13–O(l) 2.36", "H11–O(l) 2.45"], "structure_Å": "Ir1 0.00 0.00 4.71; C2 -1.75 -3.38 4.16; H3 -2.24 -2.44 3.89; H4 -2.52 -4.11 4.43; H5 -1.23 -3.76 3.26; C6 -0.77 -3.19 5.32; H7 -1.31 -2.92 6.24; H8 -0.27 -4.16 5.53; C9 0.30 -2.17 5.08; C10 0.91 -1.81 3.82; H11 0.62 -2.20 2.85; C12 1.98 -0.89 4.07; H13 2.62 -0.44 3.31; C14 2.02 -0.63 5.48; H15 2.71 0.04 5.98; C16 0.98 -1.40 6.10; H17 0.75 -1.43 7.16; C18 -0.46 1.91 3.84; H19 0.31 2.47 3.30; C20 -0.59 1.98 5.27; H21 0.07 2.61 5.87; C22 -1.52 1.04 5.84; H23 -1.49 0.93 6.93; C24 -2.86 0.78 5.19; H25 -3.57 1.57 5.50; H26 -3.27 -0.17 5.57; C27 -2.74 0.74 3.65; H28 -3.34 1.54 3.18; H29 -3.12 -0.21 3.24; C30 -1.29 0.92 3.23; H31 -1.06 0.67 2.18; O(l) 1.40 2.88 1.25; O(l) 2.91 0.55 1.20; O(l) -1.18 -1.81 1.24"}, "notes": ["Ir(EtCp)(chd)* is bound differently on the clean face (C to 1 Ir), so the two faces' values are of unlike states."], "doubts": ["Some of these results are doubtful; see the notes after them."], "notes_on_the_results": {"doubts": ["Ir(EtCp)(chd)* has no bond to the surface, but a Bader charge of +0.50 e in rev-vdW-DF2. The energy of such a transfer of charge depends on the cell's area, and these functionals tend to overstate it.", "In rev-vdW-DF2 1 of 5 starts of Ir(EtCp)(chd)* didn't stay as they were. The lowest of those became IrH(cyclo[CCHCH2CH2CHCH])(EtCp)*, 0.23 eV below the given state, which may be short-lived."]}, "run_times": ["a search for a fragment's layers with the learned potential PET-MAD (179 atoms): 2,130 s on 16 vCPUs (AMD EPYC).", "anneals by molecular dynamics, and relaxations with a learned potential, and not DFT (162 atoms): 146 s on one shared H100.", "relaxations with a learned potential, and not DFT, 2 runs (162 to 193 atoms): 1 to 3 s each on one shared H100.", "rev-vdW-DF2 relaxation of a slab in our DFT code, 9 runs (162 to 193 atoms): 179 to 2,270 s each on 16 vCPUs (AMD EPYC, Intel Xeon).", "a run of our DFT code that needed more memory, 3 runs (162 to 193 atoms): 199 to 429 s each on 16 vCPUs (AMD EPYC).", "rev-vdW-DF2 single point on a slab in our DFT code, with a search for lower electronic states, 2 runs (162 atoms): 723 to 805 s each on 32 vCPUs (AMD EPYC, Intel Xeon).", "a search for a fragment's poses with the learned potential PET-MAD (181 atoms): 1,815 s on 16 vCPUs (AMD EPYC).", "a search for a fragment's poses among spectators with the learned potential PET-MAD (193 atoms): 830 s on 16 vCPUs (Intel Xeon).", "r²SCAN+rVV10 single point on a slab in our DFT code, with a search for lower electronic states, 2 runs (162 to 193 atoms): 968 to 1,661 s each on 16 vCPUs (AMD EPYC, Intel Xeon).", "optB88-vdW single point on a slab in our DFT code, with a search for lower electronic states, 2 runs (162 to 193 atoms): 267 to 276 s each on 16 vCPUs (AMD EPYC).", "RPBE single point on a slab in our DFT code, with a search for lower electronic states, 2 runs (162 to 193 atoms): 201 to 821 s each on 16 vCPUs (AMD EPYC, Intel Xeon).", "rev-vdW-DF2 single point on a slab in our DFT code, with a search for lower electronic states (162 atoms): 91 s on 16 vCPUs (AMD EPYC).", "a run of our DFT code that needed more memory (193 atoms): 2,314 s on 32 vCPUs (Intel Xeon).", "rev-vdW-DF2 single point on a slab in our DFT code, with a search for lower electronic states (193 atoms): 2,727 s on 60 vCPUs (AMD EPYC).", "rev-vdW-DF2 force constants of an adsorbate by finite differences in our DFT code, 6 runs (193 atoms): 2,036 to 4,626 s each on 16 vCPUs (AMD EPYC, Intel Xeon)."]}